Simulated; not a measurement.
{"formula": "Rb3Na2GaF9", "space_group": "P-3m1", "property": "Bader charges", "method": {"name": "r²SCAN, with Bader's analysis of the density", "program": "our DFT code", "known_error": "In our tests on over 100 crystals, our DFT code's and VASP's mean charges of an element differed by 0.01 e in the median, and by about 0.3 e at most, in perchlorates, where our DFT code's match a calculation with all the electrons."}, "notes": ["Sites are numbered by element in the order of the structure's list, and are given only where an element's atoms differ by 0.05 e or more.", "A Bader charge is not an oxidation state: in a salt it's usually smaller, and in an alloy it also counts how the atoms share the space.", "Our own script averages the atoms' charges, and gives any maximum of the density on a bond between two like atoms of a non-metal or metalloid to those atoms.", "Electrons between the atoms, as in an electride, count as an atom's unless the density has a maximum there.", "The remaining notes are on the crystal's structure and ground state.", "r²SCAN can give a metal moments that are too large, or that the real one lacks, and can choose the wrong order."], "caution": "The crystal's structure or ground state is in some doubt; see the notes after the results.", "structure": {"cell": {"a": 5.918, "c": 7.549}, "sites": [["Rb", "1a", 0, 0, 0], ["Rb", "2d", "1/3", "2/3", 0.3288], ["Na", "2d", "1/3", "2/3", 0.8057], ["Ga", "1b", 0, 0, 0.5], ["F", "3e", 0.5, 0, 0], ["F", "6i", 0.1512, 0.8488, 0.6452]], "relaxed_in": "r²SCAN", "starting_structure": "a calculated one from the Alexandria database"}, "values": {"mean_charges_e": {"Rb": 0.91, "Na": 0.9, "Ga": 2.19, "F": -0.75}, "charges_of_unlike_sites_e": {"F1": -0.6, "F2": -0.82}, "mean_basin_volumes_Å3": {"Rb": 23.9, "Na": 7.5, "Ga": 6.4, "F": 15.1}}, "ground_state": {"method": "r²SCAN", "program": "our DFT code", "energy_above_hull_meV_per_atom": 36, "magnetic_order": "ferromagnetic", "kind_of_order_is_decided_in_this_method": false}, "notes_on_the_results": {"notes": ["The remaining notes are on the crystal's structure and ground state.", "The magnetic order is undecided, since the lowest states are too close to rank with confidence.", "The ground state's Fermi level lies about 0.2 eV below a gap of about 7.2 eV, with 1 hole between them for every 15 atoms. The crystal's carriers and moments are those of holes in its anions' p bands. A functional without exact exchange spreads such holes too far, and so can a hybrid on the same symmetric structure. A real crystal would probably trap them, on single anions or in bonds between two, and not be a magnetic metal."]}, "run_times": {"this_property": ["Our DFT code, r²SCAN single point with Bader charges (15 atoms, 486 k-points, spin-polarised): 31 s on 16 vCPUs (Intel Xeon)."]}}